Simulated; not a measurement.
{"formula": "Ca2Ru2GeSi", "space_group": "P4mm", "property": "relaxed structure and formation energy", "method": {"name": "r²SCAN", "program": "dft", "known_error": "On alloys and other crystals with few anions or none in our tests, it missed measured formation enthalpies by 0.05 eV per atom and volumes by 1.5% on average. Its competing phases and elements may have used one too. Put on one zero, their energies agreed within 0.13 meV per atom in nine of ten, but about one magnetic run in fifty ended in another state."}, "notes": ["A learned potential took the relaxation's first steps, and DFT finished it. No distortion of lower symmetry was looked for, except any that an order of spins or orbitals brings, so the crystal may be unstable against one.", "The hull is built from a list of measured and predicted phases of these elements, in the same method. Most of those were relaxed by a learned potential and then loosely by DFT, which in a few left the potential's cell as it was.", "In our tests the cohesive energies of 22 transition metals missed by 0.4 eV per atom on average, and a compound carries its elements' errors in proportion.", "The states at the Fermi level are averaged over about 0.1 eV.", "A label such as Ca1 counts that element's sites, in the structure's order.", "Our list of phases has no other structure of this formula, so none was compared."], "values": {"formation_energy_eV_per_atom": -0.662, "energy_above_hull_meV_per_atom": 0, "cohesive_energy_eV_per_atom": 4.88, "band_gap_eV": 0.0, "states_at_fermi_level_per_eV_per_atom": 0.33, "unenhanced_sommerfeld_coefficient_mJ_per_K2_per_mol_of_atoms": 0.77, "density_g_per_cm3": 5.22, "volume_Å3_per_atom": 20.3, "magnetic_order": "none", "dimensions_of_bonding": 3, "is_polar": true, "nearest_neighbours_Å": {"Ru–Si": 2.4, "Ru–Ge": 2.48, "Ca–Ru": 2.99}, "neighbours": {"Ca1": "4 Ru at 2.99 Å, 4 Si at 3.19 Å, 2 Ge at 3.30 and 3.34 Å and 4 Ca at 3.88 Å", "Ca2": "4 Ru at 3.02 Å, 4 Ge at 3.15 Å, 2 Si at 3.21 and 3.44 Å and 4 Ca at 3.88 Å", "Ru": "2 Si at 2.40 Å, 2 Ge at 2.48 Å, 4 Ca (2 at 2.99 and 2 at 3.02 Å) and 4 Ru at 3.03 Å", "Ge": "4 Ru at 2.48 Å and 6 Ca (4 at 3.15, 1 at 3.30 and 1 at 3.34 Å)", "Si": "4 Ru at 2.40 Å and 6 Ca (4 at 3.19, 1 at 3.21 and 1 at 3.44 Å)"}, "shortest_distances_of_other_pairs_Å": {"Ge–Si": 3.82}, "lowest_mixture_of_other_formulas": [{"formula": "CaRuGe", "space_group": "P4/nmm", "share_of_atoms": 0.5, "formation_energy_eV_per_atom": -0.6, "structure_is_from": "OQMD"}, {"formula": "CaRuSi", "space_group": "P4/nmm", "share_of_atoms": 0.5, "formation_energy_eV_per_atom": -0.721, "structure_is_from": "OQMD"}], "energy_above_that_mixture_meV_per_atom": -1}, "structure": {"cell": {"a": 4.282, "c": 6.645}, "sites": [["Ca", "1a", 0, 0, 0], ["Ca", "1b", 0.5, 0.5, 0.3661], ["Ru", "2c", 0.5, 0, 0.6868], ["Ge", "1a", 0, 0, 0.4971], ["Si", "1b", 0.5, 0.5, 0.8485]], "relaxed_in": "r²SCAN", "before_relaxation": {"source": "a calculated one from the Open Quantum Materials Database", "space_group": "P4mm", "cell": {"a": 4.306, "c": 6.671}, "sites": [["Ca", "1a", 0, 0, 0], ["Ca", "1b", 0.5, 0.5, 0.3625], ["Ru", "2c", 0.5, 0, 0.686], ["Ge", "1a", 0, 0, 0.4931], ["Si", "1b", 0.5, 0.5, 0.8502]]}}, "notes_on_the_results": {"notes": ["The formation energy is relative to fcc Ca, hcp Ru, diamond Ge and diamond Si.", "The relaxed crystal is itself among the listed phases, one from OQMD.", "No lower state came from starting with parallel spins."]}, "run_times": {"relaxation_and_ground_state": ["The learned potential PET-MAD, first guess at the structure, which DFT may not use (6 atoms): 16 s on 4 vCPUs (AMD EPYC).", "r²SCAN single point, 5 runs (6 atoms): from 9 s (256 k-points, light settings) to 18 s (720 k-points) on 4 vCPUs (AMD EPYC), summing to 75 s.", "r²SCAN relaxation (6 atoms, 294 k-points, 5 steps): 18 s on 4 vCPUs (AMD EPYC).", "r²SCAN single point with band energies (6 atoms, 384 k-points, bands at 186 k-points): 22 s on 4 vCPUs (AMD EPYC).", "Together these used 8.7 vCPU-minutes."]}}